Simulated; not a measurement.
{"formula": "LiErO2", "space_group": "P2_1/c", "property": "pair of antisites", "of": {"defect": "Er and Li on each other's sites", "charge": 0}, "method": {"name": "r²SCAN supercell, relaxed in a fixed cell", "program": "our DFT code", "known_error": "It wasn't checked against measurement; in our tests larger cells changed it by up to 0.52 eV, and may change it by more where the two atoms aren't neighbours or leave their sites."}, "notes": ["Two nearby atoms of unlike elements, from among Er and Li, were exchanged in a supercell of 96 atoms that repeats every 10.8 Å, and all atoms were relaxed in the fixed cell.", "Only the neutral defect was calculated, though in a crystal with a gap a charged one may cost less.", "The remaining notes are on the crystal's structure and ground state.", "A real form can lie above another if it is made at high pressure or temperature. DFT can also misrank two forms, as r²SCAN puts rutile above anatase, and hcp Co above bcc.", "Er is calculated as trivalent, with its 4f electrons held in the core, so their moment and levels are left out. Its PAW file is pslibrary's, regenerated with an added f projector that was set by agreement with VASP.", "The gap in r²SCAN is usually too narrow, but the 4f levels that are left out, above all Pr's and Tb's, can really lie inside a wide gap, and make the real one narrower still."], "caution": "The crystal's structure or ground state is in some doubt; see the notes after the results.", "values": {"energy_to_exchange_two_nearby_atoms_eV": 1.96}, "structure": {"cell": {"a": 6.078, "b": 6.09, "c": 6.158, "beta": 119.01}, "sites": [["Li", "4e", 0.2115, 0.1543, 0.4395], ["Er", "4e", 0.2653, 0.6302, 0.5198], ["O", "4e", 0.0453, 0.6091, 0.7361], ["O", "4e", 0.4906, 0.1692, 0.1596]], "relaxed_in": "r²SCAN", "starting_structure": "a measured one from the Crystallography Open Database"}, "ground_state": {"method": "r²SCAN", "program": "our DFT code", "energy_above_hull_meV_per_atom": 13, "magnetic_order_without_4f_moments": "none"}, "notes_on_the_results": {"notes": ["The cheapest pair is Er–Li (3.22 Å), whose exchange takes 1.96 eV.", "The mean distance to the atoms that were nearest to each site goes from 2.25 to 2.40 Å with Li on Er's site (6 O, which end at 1.98 to 3.28 Å) and from 1.97 to 2.19 Å with Er on Li's site (3 O, which end at 2.09 to 2.30 Å). Those atoms are each site's nearest before the swap, and needn't be so afterwards. The distances that shorten by 0.4 Å or more, to under 3.6 Å, are 2 Er–O from 3.04 to 2.22 Å, 1 Er–Er from 3.84 to 3.25 Å, 1 Li–Li from 2.93 to 2.52 Å, 1 Er–Li from 3.84 to 3.21 Å, 2 Li–Li from 3.30 to 2.69 Å, 2 Li–O from 3.04 to 2.03 Å and 10 more, which may include new bonds. In all, 1 Er, 1 Li and 1 O move by 0.6 to 0.8 Å.", "The crystal's gap in r²SCAN is 4.85 eV, and the swap leaves no level deep in it, and no free electrons or holes.", "A learned potential (PET-OMat) gave DFT its first guesses, and found no other low minimum by pushing the atoms around this pair, leaving aside any in which it goes back. Also relaxed: Er–Li (2.93 Å), 0.18 eV higher; Er–Li (3.26 Å), 0.21 eV higher; Er–Li (2.91 Å), 0.27 eV higher; Er–Li (3.30 Å), 0.31 eV higher; Er–Li (3.34 Å), 0.45 eV higher.", "The remaining notes are on the crystal's structure and ground state.", "The crystal lies 13 meV per atom above another structure of this formula, one built by analogy with a form of LiDyO₂, in space group Pnma."]}, "run_times": {"this_property": ["The learned potential PET-OMat, relaxations of a supercell with an antisite pair (96 atoms, 6 defect positions): 2.2 min on 16 vCPUs (AMD EPYC).", "Our DFT code, r²SCAN relaxation in a fixed cell, 7 runs (96 atoms, 6 k-points): from 19 s (5 steps) to 49 s (7 steps) on 16 vCPUs (AMD EPYC), summing to 3.8 min.", "Our DFT code, r²SCAN single point, 13 runs (96 atoms): from 27 s to 46 s (both of those: 6 k-points, spin-polarised) on 16 vCPUs, summing to 7.8 min.", "Our DFT code, r²SCAN single point, 2 runs (16 atoms): 8 s (36 k-points) and 12 s (96 k-points) on 4 vCPUs (AMD EPYC).", "Together these used 3.7 vCPU-hours.", "Its runs, timed or not, include those on the perfect crystal."]}}